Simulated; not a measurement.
{"formula": "KH", "space_group": "Fm-3m", "property": "point defect", "of": {"defect": "interstitial H"}, "method": {"name": "r²SCAN supercell at one k-point, searched from several starting structures in PBEsol, corrected for its size, and set against HSE06's band edges", "program": "VASP 6.6.1, with our DFT code for the band edges and the permittivity, and pydefect 0.10.1 for the correction", "known_error": "Hydrogen's levels were 0.07 eV from measured ones on average in eight semiconductors, though in wide gaps it came out deep where a shallow state is also seen; formation energies were 0.5 eV off for Schottky and Frenkel pairs, nearly all in halides, and a like calculation of neutral oxygen vacancies was 0.8 eV off."}, "notes": ["Charges from +1 to −1 were calculated, in a supercell of 54 atoms whose images lie 12.0 Å apart. There, at one mean-value k-point, away from Γ, VASP relaxed ten defect structures with PBEsol, and then, with r²SCAN, the best at each charge that the defect held. A relaxation stops, often at its first step in the second functional, once it is predicted to gain under 4 meV more in the first or 8 meV in the second, and that gain is counted. One that runs out of steps may have up to 50 meV left. The size correction (after Kumagai and Oba) uses a static permittivity of 7.1.", "The remaining notes are on the crystal's structure and ground state.", "The gap in r²SCAN is typically 20 to 30% too narrow, by our tests."], "caution": "Some of these results are doubtful; see the notes after them.", "values": {"host_band_gap_eV": 4.5, "stable_charges": [1, -1], "further_charges_may_be_stable": true, "transition_levels": [{"charges": "+1/-1", "above_valence_band_eV": 3.03, "below_conduction_band_eV": 1.46}], "formation_energy_with_fermi_level_at_valence_band_top_eV": {"+1": -1.1, "0": 2.04, "-1": 4.97}, "formation_energy_with_fermi_level_in_mid_gap_eV": 1.15, "growth_for_these_energies": {"chemical_potentials_from_elements_at_0_K_eV": {"H": -0.58}, "in_equilibrium_with": ["elemental K"]}, "capture_of_a_carrier": {"charge_before": -1, "captures": "hole", "zero_phonon_line_eV": 2.93, "relaxation_energy_eV": 1.71, "mean_phonon_energy_meV": null, "huang_rhys_factor": null, "classical_barrier_to_nonradiative_capture_eV": null, "emission_peak_if_radiative_eV": 1.22, "emission_width_at_300_K_eV": 0.78}}, "structure": {"cell": {"a": 5.658}, "sites": [["K", "4a", 0, 0, 0], ["H", "4b", 0.5, 0.5, 0.5]], "relaxed_in": "r²SCAN", "starting_structure": "a measured one from the Crystallography Open Database"}, "ground_state": {"method": "r²SCAN", "program": "our DFT code", "energy_above_hull_meV_per_atom": 0, "magnetic_order": "none"}, "repeats": [{"of": "the study of a defect", "report": ["Where the record gives no value, any figure that this repeat has for it isn't a value either.", "With r²SCAN, our DFT code recomputed the charge states that are stable or nearly so, on VASP's structures, with its own PAW files and elemental energies. The conditions of growth, the permittivity and HSE06's shift of the band edges weren't recomputed. Our DFT code's orbitals weren't examined, so VASP's runs decide which states count, and which of them move with a band edge. VASP's values are in brackets. Counting from the valence-band top, it has (+1/−1) at 3.02 eV (3.03 eV). The defect's formation energy in mid-gap is 1.12 eV (1.15 eV), and its cost as H⁺ at the valence-band top is −1.01 eV (−0.97 eV), and its emission peaks at 1.20 eV (1.22 eV). The band is 0.78 eV wide (0.78 eV) at 300 K, but that keeps the phonons' energy from VASP's forces. The light is that of the transition that was picked from VASP's levels, and its relaxation is 1.70 eV (1.71 eV).", "The repeat doesn't remove any doubt that the notes give."], "run_times": {"this_calculation": ["Our DFT code, r²SCAN single point, 5 runs (1 k-point): from 6 s (54 atoms) to 35 s (55 atoms, spin-polarised) on 4 vCPUs, summing to 1.7 min.", "pydefect, finite-size charge corrections, 3 runs: 2 s each on 4 vCPUs (Intel Xeon), summing to 6 s.", "Our DFT code, r²SCAN single point with band energies (2 atoms, 7×7×7 k-mesh, bands at 26 k-points): 3 s on 4 vCPUs (Intel Xeon).", "Together these used 7.4 vCPU-minutes."]}}], "notes_on_the_results": {"notes": ["Aligned by the mean electrostatic potential, HSE06's valence-band top lies 0.46 eV below r²SCAN's, and its conduction-band bottom 0.17 eV above r²SCAN's, whose gap is 3.87 eV with the supercell's settings. Unless it is said below, a deep level stays put while those edges move, so its depth changes by that edge's shift.", "The level (+1/−1) takes more than one electron at once, but there the charge 0 lies 0.10 eV higher, so near that a negative U isn't shown.", "At a charge of −1, it has 4 K at 2.38 Å and 4 H at 2.83 to 2.86 Å. At a charge of +1, it has 1 H at 0.76 Å.", "By these energies the crystal can't form from H₂ at 1000 K and 1 bar (−0.71 eV for H), so the growth that needs the least of that gas is taken, whether or not it is the best. From H₂ gas at 1000 K and 1 bar, whatever else that would form, H⁺ costs −0.97 eV with the Fermi level at the valence-band top.", "At a charge of −1 the defect can capture a hole from the valence-band top, which frees 2.93 eV. The atoms then rearrange, by 4.3 amu^½ Å in mass-weighted distance, and give 1.71 eV to phonons, so the emission peaks at 1.22 eV. Of that relaxation, 0.44 eV is the correction for the cell's size, mostly for the ions' polarisation beyond it. The motion and its forces are only those within the cell. An atom moves by 1.5 Å or more, so that distance is too long if a like site lies nearer. By the forces that set off that motion, the phonons' mean energy is 45 meV, and so the Huang–Rhys factor is 38. That makes the band 0.65 eV wide at half its height in the cold, and 0.78 eV at 300 K. The two states' parabolas cross 0.22 eV up, which is the classical barrier to capture without light. Any error in HSE06's gap passes into these energies. This capture is at the level (0/−1), 2.93 eV above the valence-band top and 1.56 eV below the conduction-band bottom. That isn't among the levels above, since the state at a charge of 0 misses being stable by 0.10 eV where it comes nearest. In that state, with one unpaired electron and 85% of the atoms' spin on one H and six K, it has 1 H at 0.84 Å, and one H atom has moved 1.1 Å towards it. One pair of parabolas doesn't describe so long a move, so the phonons' energy, the Huang–Rhys factor and the barrier can't be trusted. The hole is taken from its band's edge, though by this method it first traps itself in this crystal, by 0.85 eV, which would lower the zero-phonon line by as much. In our tests in GaN, this method's emission peaks were 0.15 to 0.9 eV too low.", "With the Fermi level less than 1.10 eV above the valence-band top its energy is below zero, so it would form until it had pushed the Fermi level back.", "Only the nearest neighbours are listed, so longer bonds may be left out. HSE06 often makes so wide a gap too narrow, by a few tenths of an eV or, in the widest, by over 2 eV, so levels may lie further from one edge or both than is given, and one just inside the true gap may be missed. The edges' error also passes into the formation energies of charged states, and of those with a shallow or localised carrier.", "The remaining notes are on the crystal's structure and ground state.", "Learned potentials relaxed some other structures of this formula and put them higher, and DFT didn't calculate them, so one may still be lower."]}, "run_times": {"this_property": ["Our DFT code, r²SCAN single point, 2 runs (2 atoms): 2 s (9×9×9 k-mesh) and 4 s (6×6×6 k-mesh) on 4 vCPUs.", "Our DFT code, HSE06 single point with band energies (2 atoms, 5×5×5 k-mesh, bands at 1 k-point): 2 s on 16 vCPUs (Intel Xeon).", "Our DFT code, r²SCAN single point with band energies (2 atoms, 7×7×7 k-mesh, bands at 4 k-points): 6 s on 4 vCPUs (Intel Xeon).", "Our DFT code, r²SCAN DFPT Γ-point phonons, permittivity and Born charges with their ground state (2 atoms, 6×6×6 k-mesh, further k-points of its own for the field's response): 10 s on 4 vCPUs (Intel Xeon).", "pydefect, finite-size charge corrections, 11 runs: 1 to 3 s each on 4 vCPUs (AMD EPYC), summing to 21 s.", "Its runs, timed or not, include those on the perfect crystal, and any on an element, but not those behind its hull of competing phases."]}}